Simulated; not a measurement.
{"formula": "InGa7Sb8", "space_group": "F-43m", "property": "Seebeck coefficient against doping and temperature", "of": {"carriers": "holes"}, "method": {"name": "Boltzmann equation at a constant relaxation time, on HSE06's bands with spin–orbit coupling, as our own script fitted them to its levels and r²SCAN's", "program": "The DFT code and BoltzTraP2 26.3.1", "known_error": "In our tests on five undoped semimetals at 300 K, it had the wrong sign in two, and missed the measured coefficients by 8 to 79 μV/K, while it gave another, Fe₂VAl, a false gap of about 1 eV. In later tests with the DFT code on ScAs and WSi₂, whose bands overlap by over 1 eV, it had the right signs, and missed their small coefficients by up to 7 μV/K. In our tests on 16 doped crystals with gaps under 1 eV in r²SCAN, it missed 66 measured coefficients by 20 μV/K in the median, and nine in ten by under 70."}, "notes": ["BoltzTraP2 interpolated the bands from 60 k-points that symmetry leaves distinct, and misses further points near the edges by about 1 meV.", "Each mass is that of one parabolic band with as many holes and the same conductivity or Seebeck coefficient. Those are of the holes alone, and count the undoped crystal's own among them.", "While one sign of carrier conducts, the coefficient depends on how the relaxation time changes with energy, and not on its length. The second set of values has scattering in proportion to the density of states, which in doped crystals missed measurements by more, nearly always falling short, and sometimes had the wrong sign.", "Doping only moves the Fermi level in the static crystal's bands, which is crude at 10²¹ per cm³. Phonon drag and polarons are left out, and whether the crystal can be so doped or so heated isn't calculated.", "The remaining notes are on the crystal's structure and ground state.", "With spin–orbit coupling a gap in r²SCAN+rVV10 is usually too narrow, so it needn't be nearer the real one than the gap without."], "caution": "Some of these results are doubtful; see the notes after them.", "values": {"net_doping_per_cm3": [1e+18, 1e+19, 1e+20, 1e+21], "seebeck_coefficient_microvolt_per_K": {"300 K": [389, 201, 66, null], "600 K": [459, 292, 126, null], "900 K": [63, 338, 175, null]}, "seebeck_coefficient_with_scattering_by_density_of_states_microvolt_per_K": {"300 K": [335, 152, 34, null], "600 K": [-30, 224, 73, null], "900 K": [-258, 55, 106, null]}, "conductivity_over_relaxation_time_1e18_per_ohm_m_s": {"300 K": [0.094, 0.93, 8.3, null], "600 K": [0.09, 0.87, 8.0, null], "900 K": [0.21, 0.82, 7.6, null]}, "undoped_seebeck_coefficient_microvolt_per_K": {"300 K": -527, "600 K": -248, "900 K": -177}, "undoped_seebeck_coefficient_with_scattering_by_density_of_states_microvolt_per_K": {"300 K": -683, "600 K": -331, "900 K": -225}, "undoped_conductivity_over_relaxation_time_1e18_per_ohm_m_s": {"300 K": 0.00024, "600 K": 0.037, "900 K": 0.24}, "undoped_carriers_of_each_sign_per_cm3": {"300 K": 320000000000000.0, "600 K": 6.6e+16, "900 K": 6.7e+17}, "fermi_level_below_the_valence_band_top_eV": {"300 K": [-0.05, 0.02, 0.16, null], "600 K": [-0.16, -0.04, 0.14, null], "900 K": [-0.27, -0.11, 0.11, null]}, "conductivity_mass_in_electron_masses": {"300 K": [0.3, 0.3, 0.34, null], "600 K": [0.32, 0.33, 0.35, null], "900 K": [0.35, 0.35, 0.37, null]}, "seebeck_mass_in_electron_masses": {"300 K": [0.44, 0.45, 0.49, null], "600 K": [0.47, 0.48, 0.52, null], "900 K": [0.51, 0.52, 0.55, null]}, "highest_power_factor_over_relaxation_time_1e10_W_per_m_K2_s": {"300 K": 4.2, "600 K": 14, "900 K": 28}, "doping_at_that_power_factor_per_cm3": {"300 K": 3e+19, "600 K": 7e+20, "900 K": 5e+20}, "seebeck_coefficient_at_that_power_factor_microvolt_per_K": {"300 K": 129, "600 K": 56, "900 K": 89}, "with_a_coefficient_of_at_least_100_microvolt_per_K": {"highest_power_factor_over_relaxation_time_1e10_W_per_m_K2_s": {"600 K": 13, "900 K": 28}, "doping_at_that_power_factor_per_cm3": {"600 K": 2e+20, "900 K": 4e+20}, "seebeck_coefficient_at_that_power_factor_microvolt_per_K": {"600 K": 101, "900 K": 102}}, "gap_of_these_bands_eV": 0.42}, "structure": {"cell": {"a": 12.317}, "sites": [["In", "4a", 0, 0, 0], ["Ga", "4b", 0.5, 0.5, 0.5], ["Ga", "24g", 0.0002, 0.25, 0.25], ["Sb", "16e", 0.375, 0.375, 0.375], ["Sb", "16e", 0.8707, 0.8707, 0.8707]], "relaxed_in": "r²SCAN+rVV10", "starting_structure": "an ordered model of a disordered alloy, made by putting other elements into a structure from the Materials Project or the Crystallography Open Database and relaxing it with the learned potential PET-OMat"}, "ground_state": {"method": "r²SCAN+rVV10", "program": "dft", "energy_above_hull_meV_per_atom": 10, "magnetic_order": "none"}, "notes_on_the_results": {"notes": ["The bands are r²SCAN's, corrected by a fit to HSE06's own levels at 45 k-points. Near the edges the fit misses a point that is left out of it by about 6 meV, on average.", "The bands have a gap of 0.42 eV, against a gap of 0.05 eV in r²SCAN with spin–orbit coupling. HSE06 was made self-consistent on a thin k-mesh, which can widen a narrow gap by about 0.05 eV.", "Within 0.3 eV of their top, the valence bands have maxima at Γ (one valley, shared by 2 bands).", "The undoped crystal's own electrons and holes change the coefficient by 10 μV/K or more up to 10¹⁸ per cm³ at 600 K and up to 10¹⁹ at 900 K, and the second set's often at heavier doping and lower temperature too. Those values hang on the gap, and on giving electrons and holes the same relaxation time.", "The undoped values hang on the gap, and the coefficient above all on the assumption that electrons and holes have the same relaxation time. At 300 and 600 K they hold only for a perfect crystal, since a real one's defects can outnumber so few carriers.", "A null Seebeck coefficient at one doping is where the Fermi level would lie over 0.5 eV beyond the gap, which wasn't calculated.", "The highest power factor is sought among the dopings of 10¹⁷ to 10²¹ per cm³ that give the coefficient the carriers' own sign, and leave the Fermi level within 0.5 eV of the gap. At 600 and 900 K its coefficient is under 100 μV/K in size, so the carriers' own conduction of heat would leave a poor thermoelectric.", "The remaining notes are on the crystal's structure and ground state.", "In r²SCAN+rVV10, a gap as narrow as this crystal's is often half the real one, or less."]}, "run_times": {"this_property": ["r²SCAN single point, 2 runs (16 atoms): 11 s (3×3×3 k-mesh) and 11 s (5×5×5 k-mesh) on 4 vCPUs (AMD EPYC).", "r²SCAN single point with band energies, 3 runs (16 atoms, 4×4×4 k-mesh): from 8 s (bands at 2 k-points) to 17 s (bands at 20 k-points) on 4 vCPUs (AMD EPYC), summing to 35 s.", "r²SCAN+SOC single point with band energies, 6 runs (16 atoms, 4×4×4 k-mesh): from 19 s (bands at 2 k-points) to 60 s (bands at 40 k-points) on 16 vCPUs (AMD EPYC), summing to 3.2 min.", "Gaussian-process model of a hybrid's correction to the bands, 4 runs: 1 to 2 s each on 4 vCPUs (AMD EPYC), summing to 6 s.", "HSE06+SOC single point with band energies, 6 runs (16 atoms, 2×2×2 k-mesh, light settings): from 2.3 min (bands at 6 k-points) to 3.5 min (bands at 9 k-points) on 32 vCPUs (AMD EPYC), summing to 17 min.", "BoltzTraP2, band interpolation and Boltzmann transport (16 atoms, 32 bands, 60 irreducible k-points): 7 s on 4 vCPUs (AMD EPYC).", "BoltzTraP2, band interpolation and search for valleys (16 atoms, 32 bands, 60 irreducible k-points): 5 s on 4 vCPUs (AMD EPYC).", "Together these used 10 vCPU-hours."]}}